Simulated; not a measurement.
{"film": "organosilicate glass (SiCOH) with one methyl group to three Si", "guest": "Be", "method": "Plane-wave PAW DFT in our DFT code, at Γ, in fixed periodic cells with one added atom of the guest. Many starts were proposed by a learned potential, and r²SCAN found every structure here, with a cutoff of 330 eV, coarse grids and a held total spin. Energies are single points at those structures, with a free spin and the program's search for lower electronic states, in r²SCAN, r²SCAN+rVV10 and PBEsol at 570 eV, and in HSE06 and DD-PBE0 at 510 eV. (The cutoffs are smooth, and the program's warnings quote their upper ends, 10% higher.) Another method may prefer another site, spin or path than r²SCAN's. DD-PBE0 is PBE0 with 1/ε∞ of exact exchange, here 0.48. A full shell with a wide gap was tested for a magnetic state only in r²SCAN. There is no spin–orbit coupling, and no thermal or zero-point term. A cell's highest filled and lowest empty Kohn–Sham levels are given where they lie at the guest, shifted for its images, which can put them outside the gap.", "cells": "The film is modelled by 5 periodic cells, with no surface, which were chosen from 12 for a low energy and a wide gap. Each was built from chosen groups, with no dangling bond, by Wooten, Winer and Weaire's bond switching on our own rough springs, at a chosen 1.72 g/cm³, so its chemistry is assumed, and a deposited film has more defects. The learned potential PET-MAD-S 1.6 then relaxed each, with or without a brief anneal, and kept whichever of 60 or more local disturbances lowered it, and r²SCAN+rVV10 relaxed it to zero stress. This record uses 3 of them.", "check_against_measurements": "We found no measured energy of solution or charge level to check these against. Ten ions' bonds in silica, two silicate glasses and As₂Se₃ were a mean of 3.7% from those in X-ray absorption, and mostly too long, which missed our mark of 3%. The measured ions have compensating charges nearby, which these lack, and six are in a glass of another composition.", "known_errors": "Cells scatter by a median 0.14 eV, and in 10 trials another seed's first search moved the stablest energy by a mean of 0.15 eV (each about 6% of a typical one), and at worst by 0.65 eV. In cells four times as large, 9 energies at charge +1 moved by a mean of 0.02 eV (about 1%), 16 at +2 by 0.10 eV (2%), and 10 at higher charges by 0.25 eV (5%), and at worst by 0.53 eV. About a tenth of charged sites have a potential that is centred away from the guest, and can be further off. VASP's r²SCAN, at the same structures, differed from 21 energies of solution by a mean of 0.04 eV (1.5%). A search twice as hard found a site over 0.1 eV lower for 16 of 81 charges, and ended that much higher for 3. Real films have rarer and deeper sites, and other defects, than a few small cells do, and their density may differ.", "film_alone": {"atoms_in_a_cell": {"Si": 30, "C": 10, "O": 55, "H": 30}, "density_g_per_cm3": 1.79, "r²SCAN_permittivity_at_Γ_as_a_median_of_three_cells": {"static": 3.27, "optical": 2.07}, "gap_at_Γ_eV": {"r²SCAN": 6.36, "r²SCAN+rVV10": 6.22, "PBEsol": 5.68, "HSE06": 7.25, "DD-PBE0": 10.12}}, "definitions": "An energy of solution is that of moving one atom from its own crystal (hcp Be, relaxed in each semilocal method on a dense mesh), or from the vacuum, to the lowest site found in a cell. Any electrons go to or from the middle of that method's gap. A real contact sets another Fermi level, and each eV higher adds the charge × 1 eV, so a negative energy needn't mean that the metal dissolves. A charge is the whole cell's, and needn't be the guest's oxidation state. Its images are corrected by Kumagai and Oba's scheme. Charges from 0 to +2 were tried. A learned potential relaxed over 100 starts in a cell, in its voids and its bonds, and at each charge r²SCAN relaxed the lowest few and some others. The guest replaces no atom, so a slow reaction with the film could end lower. A charge has values only if r²SCAN leaves no loose electron, hole or spin in the film in at least half of the cells, though the film's own bonds may take up or give a pair of electrons. A level under 0 or over the gap lies in a band. Two of the film's atoms count as bonded up to 0.33 Å over their covalent radii's sum, unless both are Si, Ge, B or P and they share two or more N, O or C neighbours. A bond is listed as broken or made only if their distance also changes by over 0.5 Å, and a metal's contacts with metals, Si or Ge aren't listed.", "stablest_charge_at_mid-gap": {"r²SCAN": "0", "r²SCAN+rVV10": "0", "PBEsol": "0", "HSE06": "0", "DD-PBE0": "+2"}, "its_mean_energy_of_solution_eV": {"from_its_crystal": {"r²SCAN": 0.52, "r²SCAN+rVV10": 0.49, "PBEsol": 0.67}, "from_the_free_atom": {"r²SCAN": -3.28, "r²SCAN+rVV10": -3.4, "PBEsol": -3.31, "HSE06": -3.08, "DD-PBE0": -3.1}}, "mean_charge_levels_over_the_valence_edge_eV": {"r²SCAN": {"+2/0": 2.58}, "r²SCAN+rVV10": {"+2/0": 2.58}, "PBEsol": {"+2/0": 2.39}, "HSE06": {"+2/0": 3.34}, "DD-PBE0": {"+2/0": 5.12}}, "methods_agree_on": {"the_stablest_charge": false, "the_sign_from_its_crystal": true, "the_sign_from_the_free_atom": true}, "by_charge": {"0": {"mean_from_its_crystal_eV": {"r²SCAN": 0.52, "r²SCAN+rVV10": 0.49, "PBEsol": 0.67}, "mean_from_the_free_atom_eV": {"r²SCAN": -3.28, "r²SCAN+rVV10": -3.4, "PBEsol": -3.31, "HSE06": -3.08, "DD-PBE0": -2.98}, "r²SCAN_lowest_sites": {"cell 1": {"from_its_crystal_eV": 0.52, "film's_bonds_changed": {"broken": {"Si–O": 1, "C–H": 2}, "made": {"Si–C": 1, "C–H": 1}}, "neighbours_Å": "H 1.36, O 1.46, O 1.74", "guest's_Bader_charge_e": 1.72, "cell's_moment_μB": 0, "highest_filled_level": {"over_the_film's_valence_edge_eV": 1.19, "share_on_the_guest": 0.13}, "atoms_within_3.6_Å_of_the_guest_xyz": "H -0.71 -0.96 0.65; O -0.07 0.64 -1.32; O 1.27 0.74 0.93; Si 2.75 0.85 0.14; H -1.59 1.12 2.19; Si 0.84 1.51 2.39; Si -0.02 0.68 -2.90; O 2.72 0.01 -1.22; C -0.81 0.93 2.93; H -0.80 -0.14 3.15; H -2.01 -2.79 -0.78"}, "cell 2": {"from_its_crystal_eV": 0.79, "film's_bonds_changed": {"broken": {"Si–O": 2}, "made": {"Si–Si": 1}}, "neighbours_Å": "O 1.47, O 1.48, O 1.67", "cell's_moment_μB": 0, "atoms_within_3.6_Å_of_the_guest_xyz": "O -0.81 -0.88 0.85; O 0.44 1.38 0.32; O 0.24 -0.44 -1.60; Si -1.64 -0.30 2.08; Si -0.08 0.91 -2.55; Si 1.36 2.39 -0.54; Si 0.77 -2.01 -1.91; O 1.59 -2.37 -0.58; O -1.61 1.25 -2.19; O 0.99 2.04 -2.14; O -2.59 0.99 1.65; O -0.72 0.24 3.29; H -1.32 -3.08 -1.30"}, "cell 3": {"from_its_crystal_eV": 0.25, "film's_bonds_changed": {"broken": {"Si–O": 1, "C–H": 1}, "made": {"Si–H": 1}}, "neighbours_Å": "O 1.48, O 1.73, C 1.73", "guest's_Bader_charge_e": 1.74, "cell's_moment_μB": 0, "highest_filled_level": {"over_the_film's_valence_edge_eV": 1.14, "share_on_the_guest": 0.16}, "atoms_within_3.6_Å_of_the_guest_xyz": "O -1.27 -0.03 -0.77; O 1.37 0.49 -0.94; C 0.47 -0.17 1.66; H 1.45 0.29 1.83; H 0.56 -1.23 1.95; O 0.11 2.55 -0.11; Si 1.35 2.17 -1.07; Si -0.84 0.58 2.66; Si 2.39 -0.65 -1.59; Si -2.01 0.31 -2.13; O 1.44 -1.81 -2.12; O -1.26 2.07 2.09; Si -1.14 3.04 0.82; O -2.15 -0.40 2.56; O -1.24 1.48 -2.96"}}}, "+1": {"mean_from_its_crystal_eV": {"r²SCAN": 1.73, "r²SCAN+rVV10": 1.63, "PBEsol": 1.8}, "mean_from_the_free_atom_eV": {"r²SCAN": -2.07, "r²SCAN+rVV10": -2.26, "PBEsol": -2.18, "HSE06": -2.13, "DD-PBE0": -2.31}, "r²SCAN_lowest_sites": {"cell 1": {"from_its_crystal_eV": 1.8, "charge_correction_in_that_eV": 0.49, "film's_bonds_changed": {"broken": {"Si–O": 1}}, "neighbours_Å": "O 1.45, O 1.65, O 1.69, O 2.06", "guest's_Bader_charge_e": 1.77, "cell's_moment_μB": 1.0, "guest's_Hirshfeld_moment_μB": 0.01, "highest_filled_level": {"over_the_film's_valence_edge_eV": 1.12, "share_on_the_guest": 0.0}, "lowest_empty_level": {"over_the_film's_valence_edge_eV": 3.73, "share_on_the_guest": 0.01}, "atoms_within_3.6_Å_of_the_guest_xyz": "O 0.16 1.36 -0.49; O 0.76 -0.45 1.39; O -1.19 -1.01 -0.64; O 1.16 -1.51 -0.79; Si 1.65 -1.74 0.76; Si -0.18 -2.03 -1.60; Si 0.96 2.10 -1.64; Si -2.80 -0.39 -0.71; O -2.68 1.20 -0.40; Si 1.21 0.36 2.81; O 0.80 1.26 -3.03; O 1.94 1.69 2.34; O 1.05 -3.06 1.43; H -0.56 -0.50 -3.48; O 2.54 2.18 -1.30"}, "cell 2": {"from_its_crystal_eV": 1.65, "charge_correction_in_that_eV": 0.48, "film's_bonds_changed": {"broken": {"Si–O": 1}}, "neighbours_Å": "O 1.45, O 1.62, O 1.63", "guest's_Bader_charge_e": 1.76, "cell's_moment_μB": 1.0, "guest's_Hirshfeld_moment_μB": 0.01, "highest_filled_level": {"over_the_film's_valence_edge_eV": 1.01, "share_on_the_guest": 0.01}, "lowest_empty_level": {"over_the_film's_valence_edge_eV": 3.6, "share_on_the_guest": 0.01}, "atoms_within_3.6_Å_of_the_guest_xyz": "O -0.63 0.36 -1.25; O 1.50 -0.57 0.16; O -0.88 -0.11 1.37; Si 1.50 -2.11 0.88; O 2.11 1.76 -0.70; Si -2.61 0.20 1.14; Si -0.32 0.81 -2.76; Si 2.86 0.42 -0.20; O 0.44 -2.92 0.01; Si -0.34 -0.86 2.84; O 0.89 -1.80 2.35; H -2.86 -1.07 -0.90; O -2.78 1.62 0.41; C -3.28 -1.19 0.11; O 0.56 2.19 -2.76"}, "cell 3": {"from_its_crystal_eV": 1.74, "charge_correction_in_that_eV": 0.5, "film's_bonds_changed": {"broken": {"Si–O": 1}}, "neighbours_Å": "O 1.49, O 1.75, O 1.76, O 1.84", "guest's_Bader_charge_e": 1.78, "cell's_moment_μB": 1.0, "highest_filled_level": {"over_the_film's_valence_edge_eV": 0.42, "share_on_the_guest": 0.0}, "lowest_empty_level": {"over_the_film's_valence_edge_eV": 3.35, "share_on_the_guest": 0.01}, "atoms_within_3.6_Å_of_the_guest_xyz": "O 1.01 1.08 -0.23; O -1.42 0.65 0.78; O 0.83 -1.23 0.95; O -0.62 -0.99 -1.42; Si 2.01 -2.11 0.08; Si 2.44 1.63 0.20; Si -2.75 1.19 -0.18; O -2.35 0.90 -1.70; Si -1.65 0.66 2.48; Si 0.75 -1.29 2.66; O -0.47 -0.29 3.02; Si -1.72 -0.31 -2.58; Si -0.19 -2.59 -1.82; O 1.14 -2.93 -1.00; O 3.07 -1.17 -0.64; H -2.40 -2.42 0.88; O 3.05 0.91 1.53; H 0.17 2.54 -2.48"}}}, "+2": {"mean_from_its_crystal_eV": {"r²SCAN": 1.72, "r²SCAN+rVV10": 1.54, "PBEsol": 1.57}, "mean_from_the_free_atom_eV": {"r²SCAN": -2.08, "r²SCAN+rVV10": -2.34, "PBEsol": -2.41, "HSE06": -2.52, "DD-PBE0": -3.1}, "r²SCAN_lowest_sites": {"cell 1": {"from_its_crystal_eV": 1.81, "charge_correction_in_that_eV": 1.88, "film's_bonds_changed": "none", "neighbours_Å": "O 1.66, O 1.66, O 1.73, O 1.75", "guest's_Bader_charge_e": 1.78, "cell's_moment_μB": 0, "atoms_within_3.6_Å_of_the_guest_xyz": "O 1.08 -0.84 0.93; O -1.36 0.81 -0.51; O 1.02 1.37 0.30; O -0.51 -1.26 -1.10; Si -1.51 -0.17 -1.87; Si 2.17 0.44 1.07; Si 1.43 -2.49 1.13; Si 0.69 3.02 0.57; Si -1.95 2.43 -0.52; Si -0.68 -2.97 -0.96; O -0.78 0.45 -3.11; O 0.25 -3.24 0.35; O -0.58 3.30 -0.38; O 3.44 0.22 0.18"}, "cell 2": {"from_its_crystal_eV": 1.41, "charge_correction_in_that_eV": 1.9, "film's_bonds_changed": "none", "neighbours_Å": "O 1.61, O 1.63, O 1.72, O 1.72", "guest's_Bader_charge_e": 1.77, "cell's_moment_μB": 0, "atoms_within_3.6_Å_of_the_guest_xyz": "O 1.10 -1.17 0.12; O -1.24 0.03 -1.05; O -1.13 -0.22 1.28; O 1.25 1.05 -0.53; Si -2.42 -0.17 0.16; Si 2.42 -0.15 -0.16; Si -0.96 0.37 -2.70; Si 0.89 -2.65 0.93; Si 1.16 2.24 -1.76; Si -0.93 -1.14 2.74; O -0.12 1.75 -2.61; O 0.22 -2.21 2.33; O -0.14 -0.88 -3.21; O -0.19 -3.42 0.04; O -3.31 1.13 0.34; C 3.29 0.11 1.40; H 2.85 0.93 1.96"}, "cell 3": {"from_its_crystal_eV": 1.94, "charge_correction_in_that_eV": 1.89, "film's_bonds_changed": "none", "neighbours_Å": "O 1.63, O 1.69, O 1.74, O 1.77", "guest's_Bader_charge_e": 1.78, "cell's_moment_μB": 0, "atoms_within_3.6_Å_of_the_guest_xyz": "O 1.28 -0.64 -0.78; O -1.07 -1.14 0.64; O -0.77 1.16 -1.04; O 0.04 1.35 1.14; Si -1.34 1.91 0.35; Si 1.11 -0.60 -2.48; O -2.52 1.00 0.94; Si 2.24 -1.84 0.05; Si -2.60 -0.59 1.31; Si -0.56 -2.80 0.82; O 1.03 -2.79 0.52; Si -0.27 1.91 -2.50; O -0.24 -1.42 -2.83; O 0.98 0.95 -2.87; Si 0.99 2.07 2.35; O 2.98 -1.08 1.23"}}}}, "doubts": ["Some of these results are doubtful; see the notes after them."], "notes_on_the_results": {"doubts": ["No lower charge than the stablest was tried."]}, "run_times": ["the guest's starting places, by geometry alone, 3 runs: 13 to 16 s each on 4 vCPUs (AMD EPYC 9755).", "relaxations with a learned potential, and not DFT, 18 runs (126 atoms): 4 to 24 s each on one shared H100.", "relaxations at each charge, in r²SCAN at the searches' cutoff, in our DFT code, 3 runs (126 atoms): 51 to 70 s each on one H100.", "single points in r²SCAN, then r²SCAN+rVV10, then PBEsol, with the search for lower states, in our DFT code, 12 runs (125 to 126 atoms): 50 to 253 s each on 8 vCPUs (AMD EPYC, AMD EPYC 9755, Intel Xeon).", "single points in HSE06, then DD-PBE0, with the search for lower states, in our DFT code, 3 runs (125 atoms): 14 to 23 s each on one H200.", "relaxations at each charge, in r²SCAN at the searches' cutoff, in our DFT code, 3 runs (126 atoms): 136 to 937 s each on 4 vCPUs (AMD EPYC 9755).", "single points in HSE06, then DD-PBE0, with the search for lower states, in our DFT code, 9 runs (126 atoms): 15 to 25 s each on one H100.", "relaxations of the film with the guest taken out, in r²SCAN at the searches' cutoff, in our DFT code, 3 runs (125 atoms): 374 to 591 s each on 4 vCPUs (AMD EPYC 9755).", "single points in r²SCAN, with the search for lower states, in our DFT code, 3 runs (125 atoms): 67 to 102 s each on 8 vCPUs (AMD EPYC 9755).", "the free atom in r²SCAN, in our DFT code (1 atoms): 161 s on 8 vCPUs (AMD EPYC).", "the free atom in r²SCAN+rVV10, in our DFT code (1 atoms): 165 s on 8 vCPUs (AMD EPYC).", "the free atom in PBEsol, in our DFT code (1 atoms): 28 s on 8 vCPUs (AMD EPYC).", "the free atom in HSE06, in our DFT code (1 atoms): 61 s on 8 vCPUs (AMD EPYC).", "the free atom in DD-PBE0, in our DFT code (1 atoms): 77 s on 8 vCPUs (Intel Xeon).", "the guest's own crystal, relaxed in r²SCAN, in our DFT code (2 atoms): 19 s on 8 vCPUs (AMD EPYC).", "the guest's own crystal, relaxed in r²SCAN+rVV10, in our DFT code (2 atoms): 23 s on 8 vCPUs (AMD EPYC).", "the guest's own crystal, relaxed in PBEsol, in our DFT code (2 atoms): 16 s on 8 vCPUs (AMD EPYC)."]}